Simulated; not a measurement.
{"formula": "RbKNbF6", "space_group": "P-31c", "property": "band gap", "method": {"name": "HSE06, without phonons or spin–orbit coupling", "program": "dft", "known_error": "In our one test on a magnet of a 4d or 5d metal HSE06's gap was about 2 eV wider than the measured one, and in 44 magnetic insulators of 3d metals it missed by 0.7 eV on average."}, "notes": ["An atomic sphere holds only a third to three quarters of a 4d or 5d ion's spin.", "The remaining notes are on the crystal's structure and ground state.", "r²SCAN can choose the wrong magnetic order, or give one to a crystal that really has none."], "caution": "The crystal's structure or ground state is in some doubt; see the notes after the results.", "structure": {"cell": {"a": 6.552, "c": 9.453}, "sites": [["Rb", "2b", 0, 0, 0], ["K", "2c", "1/3", "2/3", 0.25], ["Nb", "2d", "2/3", "1/3", 0.25], ["F", "12i", 0.0726, 0.4074, 0.6417]], "relaxed_in": "r²SCAN", "starting_structure": "a calculated one from the Alexandria database"}, "values": {"band_gap_eV": 2.47, "gap_type": "direct", "valence_top_at": "M", "conduction_bottom_at": "M", "least_direct_gap_eV": 2.47, "sizes_of_the_largest_moments_within_atomic_spheres_μB": {"Nb": 0.49}}, "ground_state": {"method": "r²SCAN", "program": "dft", "energy_above_hull_meV_per_atom": 39, "band_gap_eV": 0.96, "magnetic_order": "ferromagnetic", "kind_of_order_is_decided_in_this_method": false}, "notes_on_the_results": {"notes": ["Both edges belong to the majority spin.", "The valence bands are as high at H, to within 0.01 eV.", "The remaining notes are on the crystal's structure and ground state.", "The magnetic order is undecided, since the lowest states are too close to rank with confidence."]}, "run_times": {"this_property": ["HSE06 single point with band energies (18 atoms, 24 k-points, bands at 3 k-points, spin-polarised): 61 s on 16 vCPUs (Intel Xeon)."]}}